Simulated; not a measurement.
{"formula": "Mn3Fe2Sn(PO4)6", "space_group": "P1", "property": "electric field gradients and quadrupole couplings", "method": {"name": "r²SCAN+U (U = 1.7 eV on Mn and 2.5 eV on Fe)", "program": "dft", "known_error": "In our tests on 74 crystals, none a known magnet or with a U, 83 quadrupole couplings lay typically 10% from the measured ones, but small ones can be far off, and in four salts with nearly degenerate d orbitals Fe's Mössbauer splittings were mostly 1.6 to 3 times too large."}, "notes": ["The gradients are for atoms at rest. Vzz is the tensor's principal value of largest size. A coupling is the size of eQVzz/h, for the isotope's tabulated quadrupole moment Q (Stone, IAEA, INDC(NDS)-0833, 2021). A site's number counts its element's sites in the structure's order.", "Spin–orbit coupling is left out, which can move the gradients at and beside Sn. In our tests it moved some heavy elements' by next to nothing, and Bi's in Bi₂Se₃ by over half.", "The gradients are those of the magnetic state, whose order, uneven filling of the orbitals or slight distortion can give a site a gradient or an asymmetry that the structure's symmetry forbids. Where it makes a site's atoms differ, the largest is given. An NQR line leaves out the hyperfine field of that order, which would split it.", "The remaining notes are on the crystal's structure and ground state.", "In our tests on oxides, the gap in r²SCAN with a U missed measured ones by 0.5 eV on average, and was about as often too wide as too narrow.", "r²SCAN+U can choose the wrong magnetic order, or give one to a crystal that really has none.", "With a U, an order of the d orbitals can distort a crystal far more than it really does."], "caution": "Some of these results are doubtful; see the notes after them.", "values": {"sites": {"Mn1": {"Vzz_1e21_V_per_m2": -7.38, "asymmetry": 0.23, "Vzz_axis": "towards a neighbouring O", "isotope": "55Mn", "quadrupole_coupling_size_MHz": 58.9, "highest_NQR_line_MHz": 17.5}, "Mn2": {"Vzz_1e21_V_per_m2": -2.01, "asymmetry": 0.85, "Vzz_axis": "towards a neighbouring O", "isotope": "55Mn", "quadrupole_coupling_size_MHz": 16.0, "highest_NQR_line_MHz": 4.35}, "Mn3": {"Vzz_1e21_V_per_m2": -7.25, "asymmetry": 0.14, "Vzz_axis": "towards a neighbouring O", "isotope": "55Mn", "quadrupole_coupling_size_MHz": 57.8, "highest_NQR_line_MHz": 17.3}, "Fe1": {"Vzz_1e21_V_per_m2": 19.5, "asymmetry": 0.12}, "Fe2": {"Vzz_1e21_V_per_m2": 20.0, "asymmetry": 0.43}, "Sn": {"Vzz_1e21_V_per_m2": -4.25, "asymmetry": 0.71}, "P1": {"Vzz_1e21_V_per_m2": -2.57, "asymmetry": 0.53}, "P2": {"Vzz_1e21_V_per_m2": -2.67, "asymmetry": 0.46}, "P3": {"Vzz_1e21_V_per_m2": 1.42, "asymmetry": 0.77}, "P4": {"Vzz_1e21_V_per_m2": 1.48, "asymmetry": 0.79}, "P5": {"Vzz_1e21_V_per_m2": 1.82, "asymmetry": 0.88}, "P6": {"Vzz_1e21_V_per_m2": 2.02, "asymmetry": 0.87}, "O1": {"Vzz_1e21_V_per_m2": 8.96, "asymmetry": 0.19, "isotope": "17O", "quadrupole_coupling_size_MHz": 5.54, "highest_NQR_line_MHz": 1.65}, "O2": {"Vzz_1e21_V_per_m2": -11.3, "asymmetry": 0.78, "isotope": "17O", "quadrupole_coupling_size_MHz": 6.98, "highest_NQR_line_MHz": 1.91}, "O3": {"Vzz_1e21_V_per_m2": 9.66, "asymmetry": 0.91, "isotope": "17O", "quadrupole_coupling_size_MHz": 5.98, "highest_NQR_line_MHz": 1.61}, "O4": {"Vzz_1e21_V_per_m2": 12.4, "asymmetry": 0.23, "isotope": "17O", "quadrupole_coupling_size_MHz": 7.67, "highest_NQR_line_MHz": 2.28}, "O5": {"Vzz_1e21_V_per_m2": 10.8, "asymmetry": 0.31, "isotope": "17O", "quadrupole_coupling_size_MHz": 6.67, "highest_NQR_line_MHz": 1.96}, "O6": {"Vzz_1e21_V_per_m2": 9.86, "asymmetry": 0.92, "isotope": "17O", "quadrupole_coupling_size_MHz": 6.11, "highest_NQR_line_MHz": 1.64}, "O7": {"Vzz_1e21_V_per_m2": -10.5, "asymmetry": 0.91, "isotope": "17O", "quadrupole_coupling_size_MHz": 6.51, "highest_NQR_line_MHz": 1.75}, "O8": {"Vzz_1e21_V_per_m2": 9.2, "asymmetry": 0.15, "isotope": "17O", "quadrupole_coupling_size_MHz": 5.7, "highest_NQR_line_MHz": 1.7}, "O9": {"Vzz_1e21_V_per_m2": 13.0, "asymmetry": 0.17, "isotope": "17O", "quadrupole_coupling_size_MHz": 8.06, "highest_NQR_line_MHz": 2.41}, "O10": {"Vzz_1e21_V_per_m2": 10.2, "asymmetry": 0.77, "isotope": "17O", "quadrupole_coupling_size_MHz": 6.3, "highest_NQR_line_MHz": 1.73}, "O11": {"Vzz_1e21_V_per_m2": -10.8, "asymmetry": 0.9, "isotope": "17O", "quadrupole_coupling_size_MHz": 6.7, "highest_NQR_line_MHz": 1.8}, "O12": {"Vzz_1e21_V_per_m2": 12.2, "asymmetry": 0.28, "isotope": "17O", "quadrupole_coupling_size_MHz": 7.57, "highest_NQR_line_MHz": 2.24}, "O13": {"Vzz_1e21_V_per_m2": 11.0, "asymmetry": 0.24, "isotope": "17O", "quadrupole_coupling_size_MHz": 6.8, "highest_NQR_line_MHz": 2.02}, "O14": {"Vzz_1e21_V_per_m2": 10.2, "asymmetry": 0.9, "isotope": "17O", "quadrupole_coupling_size_MHz": 6.34, "highest_NQR_line_MHz": 1.7}, "O15": {"Vzz_1e21_V_per_m2": 10.3, "asymmetry": 0.42, "isotope": "17O", "quadrupole_coupling_size_MHz": 6.35, "highest_NQR_line_MHz": 1.85}, "O16": {"Vzz_1e21_V_per_m2": 12.9, "asymmetry": 0.18, "isotope": "17O", "quadrupole_coupling_size_MHz": 7.96, "highest_NQR_line_MHz": 2.37}, "O17": {"Vzz_1e21_V_per_m2": 11.3, "asymmetry": 0.22, "isotope": "17O", "quadrupole_coupling_size_MHz": 7.02, "highest_NQR_line_MHz": 2.09}, "O18": {"Vzz_1e21_V_per_m2": 9.96, "asymmetry": 0.79, "isotope": "17O", "quadrupole_coupling_size_MHz": 6.17, "highest_NQR_line_MHz": 1.69}, "O19": {"Vzz_1e21_V_per_m2": 10.1, "asymmetry": 0.98, "isotope": "17O", "quadrupole_coupling_size_MHz": 6.24, "highest_NQR_line_MHz": 1.66}, "O20": {"Vzz_1e21_V_per_m2": 12.8, "asymmetry": 0.24, "isotope": "17O", "quadrupole_coupling_size_MHz": 7.9, "highest_NQR_line_MHz": 2.34}, "O21": {"Vzz_1e21_V_per_m2": 11.1, "asymmetry": 0.3, "isotope": "17O", "quadrupole_coupling_size_MHz": 6.84, "highest_NQR_line_MHz": 2.02}, "O22": {"Vzz_1e21_V_per_m2": 9.85, "asymmetry": 0.43, "isotope": "17O", "quadrupole_coupling_size_MHz": 6.1, "highest_NQR_line_MHz": 1.77}, "O23": {"Vzz_1e21_V_per_m2": 10.1, "asymmetry": 0.93, "isotope": "17O", "quadrupole_coupling_size_MHz": 6.22, "highest_NQR_line_MHz": 1.66}, "O24": {"Vzz_1e21_V_per_m2": 12.9, "asymmetry": 0.2, "isotope": "17O", "quadrupole_coupling_size_MHz": 7.97, "highest_NQR_line_MHz": 2.37}}}, "structure": {"cell": {"a": 8.415, "b": 8.421, "c": 8.567, "alpha": 118.83, "beta": 91.11, "gamma": 119.28}, "sites": [["Mn", "1a", 0, 0, 0], ["Mn", "1a", 0.2066, 0.5685, 0.7865], ["Mn", "1a", 0.4878, 0.9919, 0.5016], ["Fe", "1a", 0.3553, 0.2852, 0.6463], ["Fe", "1a", 0.8517, 0.2703, 0.1368], ["Sn", "1a", 0.708, 0.5683, 0.2863], ["P", "1a", 0.1024, 0.779, 0.5989], ["P", "1a", 0.3007, 0.4837, 0.0912], ["P", "1a", 0.3891, 0.065, 0.1806], ["P", "1a", 0.5964, 0.7832, 0.6908], ["P", "1a", 0.8154, 0.5042, 0.8973], ["P", "1a", 0.8917, 0.0899, 0.4058], ["O", "1a", 0.0303, 0.8888, 0.742], ["O", "1a", 0.0938, 0.2675, 0.5678], ["O", "1a", 0.1045, 0.2952, 0.0673], ["O", "1a", 0.1674, 0.6575, 0.639], ["O", "1a", 0.2423, 0.1096, 0.1489], ["O", "1a", 0.2662, 0.959, 0.5805], ["O", "1a", 0.2836, 0.4568, 0.897], ["O", "1a", 0.3394, 0.6947, 0.2505], ["O", "1a", 0.346, 0.845, 0.0178], ["O", "1a", 0.4041, 0.0932, 0.3733], ["O", "1a", 0.4316, 0.6047, 0.7117], ["O", "1a", 0.4618, 0.451, 0.1122], ["O", "1a", 0.54, 0.9124, 0.6589], ["O", "1a", 0.5915, 0.2435, 0.1983], ["O", "1a", 0.6173, 0.3444, 0.743], ["O", "1a", 0.6423, 0.6481, 0.526], ["O", "1a", 0.7324, 0.1038, 0.474], ["O", "1a", 0.7629, 0.9519, 0.8809], ["O", "1a", 0.8007, 0.4548, 0.0533], ["O", "1a", 0.8674, 0.8738, 0.3465], ["O", "1a", 0.8712, 0.7364, 0.9847], ["O", "1a", 0.9038, 0.1278, 0.2485], ["O", "1a", 0.9424, 0.5938, 0.3997], ["O", "1a", 0.9697, 0.4713, 0.8256]], "relaxed_in": "r²SCAN+U (U = 1.7 eV on Mn and 2.5 eV on Fe)", "starting_structure": "a calculated one from the Alexandria database"}, "ground_state": {"method": "r²SCAN+U", "program": "dft", "energy_above_hull_meV_per_atom": 70, "magnetic_order": "ferrimagnetic", "kind_of_order_is_decided_in_this_method": false}, "notes_on_the_results": {"notes": ["By Löwdin's projections, Mn1's d orbitals hold 4.93 electrons, and dxy + dx²−y² − (dxz + dyz)/2 − dz² is −0.48, with z along the axis of Vzz; Mn2's d orbitals hold 4.87 electrons, and dxy + dx²−y² − (dxz + dyz)/2 − dz² is −0.02, with z along the axis of Vzz; Mn3's d orbitals hold 4.93 electrons, and dxy + dx²−y² − (dxz + dyz)/2 − dz² is −0.47, with z along the axis of Vzz. These counts move charge from anions to cations, so they compare only between sites with like neighbours, and to about 0.03 electron. A positive imbalance makes Vzz more positive, but uneven p orbitals, which aren't counted, often outweigh it.", "Where the asymmetry is near 1, Vzz's sign and axis say little.", "The remaining notes are on the crystal's structure and ground state.", "The crystal's relaxation began in space group R3 with 36 atoms in the primitive cell, and didn't keep that symmetry.", "The magnetic order is undecided, since the lowest states are too close to rank with confidence.", "The electrons with a U may settle in several states, and this is the lowest that a search found in this cell."]}, "run_times": {"this_property": ["r²SCAN+U single point with electric field gradients (36 atoms, 120 k-points, spin-polarised): 4.8 min on 16 vCPUs (AMD EPYC).", "r²SCAN+U single point (36 atoms, 120 k-points, spin-polarised): 4.8 min on 16 vCPUs (AMD EPYC).", "Together these used 2.6 vCPU-hours."]}}